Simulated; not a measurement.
{"material": "amorphous Sn₀.₆Ta₀.₄O₂.₂ on GaN", "family": "amorphous insulators on GaN and silicon carbide", "design": {"channel": "GaN", "host": "Sn", "guest": "Ta", "share": 0.4, "nitrogen": 0}, "what": "one periodic stack of amorphous Sn₀.₆Ta₀.₄O₂.₂ and GaN(0001), with two interfaces", "formula": "Ga120Sn21Ta14H18N120O86", "method": "Quenched from the melt with the learned potential PET-MAD, and partly relaxed in r²SCAN with the channel's inner planes held. The barriers use this stack's line-up, HSE06 edges for the channel, and dielectric-dependent PBE0 edges for the vibrating glass. The channel is two mirrored halves, whose backs are capped with hydrogen and face each other across a gap.", "check_against_measurements": {"summary": "Barriers for holes were compared with 18 photoemission values from three groups, mostly of simple oxides on GaN. A change of insulator within one group's values was 0.63 eV off, against 1.03 eV for predicting no change, but among the metal oxides alone it was hardly better than predicting no change. Barriers for electrons failed the same check (1.6 eV off, no better than no change), and oxynitrides, the interface's own dipole and the other properties are unchecked.", "properties": {"barrier for holes": {"bar": "missed, with an error in a change of 0.63 eV, where 0.5 was allowed and predicting no change gives 1.03", "least_change_taken_as_resolved": "0.65 eV"}}, "failed": {"barrier for electrons": "an error in a change of 1.63 eV, against a bar of 0.50 and 1.60 for predicting no change"}}, "known_limit": "Against 12 measured cases on GaN and SiC, ten of this method's conduction edges were within about 0.8 eV, as often high as low. MgO's was about 3 eV too low, and that of an oxide of Al and Ti 1.5 eV too high. So a change in the barrier for electrons between insulators was no better than predicting none.", "caveats": ["By our own rule, a cell is partly crystallised if its cations' strongest Bragg peak is over half a perfect crystal's. Glassy ones have 0.15 to 0.4 of it, and some lie between.", "The hybrid's gaps of these glasses can miss those of real films by about 2 eV either way. Silica's is 9.9 eV against a measured 8.9 (Afanas'ev and Stesmans, 2000), and MgO's barriers on GaN are 2.3 eV for holes and 0.1 for electrons, against a measured 1.2 and 2.8 (Supardan and colleagues, 2019)."], "quench_ps": 13.8, "partly_crystallised": false, "strongest_bragg_peak_of_the_cations": 0.226, "barriers_ev": {"electrons": 0.249, "holes": 1.03}, "r2scan_gap_at_one_k_point_ev": 2.356, "largest_force_left_ev_angstrom": 0.07, "structure_from_learned_potential": {"lattice_angstrom": [[9.567, 5.524, 0.0], [-9.567, 5.524, 0.0], [0.0, 0.0, 46.76]], "sites_fractional": [["Ga", 0.9978, 0.4988, 0.5999], ["Ga", 0.1651, 0.8315, 0.5992], ["Ga", 0.0002, 0.0007, 0.5982], ["Ga", 0.1638, 0.3356, 0.5993], ["Ga", 0.3299, 0.6678, 0.5998], ["Ga", 0.3322, 0.1709, 0.601], ["Ga", 0.4934, 0.4993, 0.6012], ["Ga", 0.667, 0.8332, 0.5992], ["Ga", 0.5008, 0.0031, 0.5985], ["Ga", 0.6667, 0.3361, 0.6], ["Ga", 0.8343, 0.6691, 0.6008], ["Ga", 0.834, 0.1686, 0.5993], ["N", 0.1636, 0.6649, 0.5857], ["N", 0.3323, 0.0027, 0.587], ["N", 0.1653, 0.169, 0.5859], ["N", 0.3296, 0.5024, 0.5857], ["N", 0.5, 0.8341, 0.5861], ["N", 0.5003, 0.3358, 0.5867], ["N", 0.6642, 0.6648, 0.5873], ["N", 0.8319, 0.0006, 0.5859], ["N", 0.6679, 0.1702, 0.5859], ["N", 0.8326, 0.5022, 0.5864], ["N", 0.9993, 0.8338, 0.5856], ["N", 0.9977, 0.3335, 0.5854], ["Ga", 0.1662, 0.666, 0.5444], ["Ga", 0.333, 0.0007, 0.5448], ["Ga", 0.1669, 0.1673, 0.5445], ["Ga", 0.333, 0.5005, 0.5445], ["Ga", 0.4999, 0.833, 0.5445], ["Ga", 0.5001, 0.3338, 0.545], ["Ga", 0.6663, 0.6657, 0.5451], ["Ga", 0.8332, 0.0003, 0.5443], ["Ga", 0.6673, 0.1676, 0.5444], ["Ga", 0.8333, 0.5003, 0.5448], ["Ga", 0.9996, 0.8328, 0.5443], ["Ga", 0.0, 0.3336, 0.5443], ["N", 0.0, 0.5, 0.5308], ["N", 0.1667, 0.8333, 0.5308], ["N", 0.0, 0.0, 0.5308], ["N", 0.1667, 0.3333, 0.5308], ["N", 0.3333, 0.6667, 0.5308], ["N", 0.3333, 0.1667, 0.5308], ["N", 0.5, 0.5, 0.5308], ["N", 0.6667, 0.8333, 0.5308], ["N", 0.5, 0.0, 0.5308], ["N", 0.6667, 0.3333, 0.5308], ["N", 0.8333, 0.6667, 0.5308], ["N", 0.8333, 0.1667, 0.5308], ["Ga", 0.0, 0.5, 0.4889], ["Ga", 0.1667, 0.8333, 0.4889], ["Ga", 0.0, 0.0, 0.4889], ["Ga", 0.1667, 0.3333, 0.4889], ["Ga", 0.3333, 0.6667, 0.4889], ["Ga", 0.3333, 0.1667, 0.4889], ["Ga", 0.5, 0.5, 0.4889], ["Ga", 0.6667, 0.8333, 0.4889], ["Ga", 0.5, 0.0, 0.4889], ["Ga", 0.6667, 0.3333, 0.4889], ["Ga", 0.8333, 0.6667, 0.4889], ["Ga", 0.8333, 0.1667, 0.4889], ["N", 0.1667, 0.6667, 0.4753], ["N", 0.3333, 1.0, 0.4753], ["N", 0.1667, 0.1667, 0.4753], ["N", 0.3333, 0.5, 0.4753], ["N", 0.5, 0.8333, 0.4753], ["N", 0.5, 0.3333, 0.4753], ["N", 0.6667, 0.6667, 0.4753], ["N", 0.8333, 1.0, 0.4753], ["N", 0.6667, 0.1667, 0.4753], ["N", 0.8333, 0.5, 0.4753], ["N", 0.0, 0.8333, 0.4753], ["N", 1.0, 0.3333, 0.4753], ["Ga", 0.1667, 0.6667, 0.4334], ["Ga", 0.3333, 1.0, 0.4334], ["Ga", 0.1667, 0.1667, 0.4334], ["Ga", 0.3333, 0.5, 0.4334], ["Ga", 0.5, 0.8333, 0.4334], ["Ga", 0.5, 0.3333, 0.4334], ["Ga", 0.6667, 0.6667, 0.4334], ["Ga", 0.8333, 1.0, 0.4334], ["Ga", 0.6667, 0.1667, 0.4334], ["Ga", 0.8333, 0.5, 0.4334], ["Ga", 0.0, 0.8333, 0.4334], ["Ga", 1.0, 0.3333, 0.4334], ["N", 0.0, 0.5, 0.4197], ["N", 0.1667, 0.8333, 0.4197], ["N", 0.0, 0.0, 0.4197], ["N", 0.1667, 0.3333, 0.4197], ["N", 0.3333, 0.6667, 0.4197], ["N", 0.3333, 0.1667, 0.4197], ["N", 0.5, 0.5, 0.4197], ["N", 0.6667, 0.8333, 0.4197], ["N", 0.5, 0.0, 0.4197], ["N", 0.6667, 0.3333, 0.4197], ["N", 0.8333, 0.6667, 0.4197], ["N", 0.8333, 0.1667, 0.4197], ["Ga", 0.0, 0.5, 0.3779], ["Ga", 0.1667, 0.8333, 0.3779], ["Ga", 0.0, 0.0, 0.3779], ["Ga", 0.1667, 0.3333, 0.3779], ["Ga", 0.3333, 0.6667, 0.3779], ["Ga", 0.3333, 0.1667, 0.3779], ["Ga", 0.5, 0.5, 0.3779], ["Ga", 0.6667, 0.8333, 0.3779], ["Ga", 0.5, 0.0, 0.3779], ["Ga", 0.6667, 0.3333, 0.3779], ["Ga", 0.8333, 0.6667, 0.3779], ["Ga", 0.8333, 0.1667, 0.3779], ["N", 0.1667, 0.6667, 0.3642], ["N", 0.3333, 1.0, 0.3642], ["N", 0.1667, 0.1667, 0.3642], ["N", 0.3333, 0.5, 0.3642], ["N", 0.5, 0.8333, 0.3642], ["N", 0.5, 0.3333, 0.3642], ["N", 0.6667, 0.6667, 0.3642], ["N", 0.8333, 1.0, 0.3642], ["N", 0.6667, 0.1667, 0.3642], ["N", 0.8333, 0.5, 0.3642], ["N", 0.0, 0.8333, 0.3642], ["N", 1.0, 0.3333, 0.3642], ["H", 0.3333, 1.0, 0.3424], ["H", 0.1667, 0.1667, 0.3424], ["H", 0.3333, 0.5, 0.3424], ["H", 0.5, 0.8333, 0.3424], ["H", 0.6667, 0.6667, 0.3424], ["H", 0.6667, 0.1667, 0.3424], ["H", 0.8333, 0.5, 0.3424], ["H", 0.0, 0.8333, 0.3424], ["H", 1.0, 0.3333, 0.3424], ["Ga", 0.999, 0.5025, 0.0014], ["Ga", 0.1675, 0.8381, 0.9985], ["Ga", 0.9982, 0.9981, 0.0033], ["Ga", 0.1669, 0.3343, 0.0002], ["Ga", 0.3322, 0.6683, 0.999], ["Ga", 0.3377, 0.1741, 0.9987], ["Ga", 0.5019, 0.5025, 0.9996], ["Ga", 0.667, 0.8361, 0.9994], ["Ga", 0.5016, 0.9994, 0.9991], ["Ga", 0.6694, 0.3357, 0.0007], ["Ga", 0.8325, 0.6674, 0.0], ["Ga", 0.835, 0.1669, 0.0013], ["N", 0.1669, 0.6715, 0.0135], ["N", 0.3354, 0.0036, 0.012], ["N", 0.1678, 0.1675, 0.0141], ["N", 0.3336, 0.5009, 0.013], ["N", 0.4993, 0.8326, 0.0136], ["N", 0.5037, 0.3378, 0.0139], ["N", 0.667, 0.6696, 0.0135], ["N", 0.8318, 0.9994, 0.0151], ["N", 0.6673, 0.1673, 0.0136], ["N", 0.8335, 0.503, 0.0147], ["N", 0.0009, 0.8319, 0.0139], ["N", 0.0004, 0.3358, 0.0139], ["Ga", 0.1672, 0.6679, 0.0551], ["Ga", 0.3338, 0.0006, 0.0545], ["Ga", 0.1677, 0.1673, 0.0555], ["Ga", 0.3336, 0.5005, 0.055], ["Ga", 0.5, 0.8331, 0.0551], ["Ga", 0.5005, 0.3341, 0.0553], ["Ga", 0.6667, 0.6672, 0.0552], ["Ga", 0.8324, 0.9993, 0.0561], ["Ga", 0.6665, 0.1666, 0.0553], ["Ga", 0.8332, 0.5005, 0.0558], ["Ga", 0.0004, 0.8322, 0.0556], ["Ga", 0.0002, 0.3336, 0.0556], ["N", 0.0, 0.5, 0.0692], ["N", 0.1667, 0.8333, 0.0692], ["N", 0.0, 0.0, 0.0692], ["N", 0.1667, 0.3333, 0.0692], ["N", 0.3333, 0.6667, 0.0692], ["N", 0.3333, 0.1667, 0.0692], ["N", 0.5, 0.5, 0.0692], ["N", 0.6667, 0.8333, 0.0692], ["N", 0.5, 0.0, 0.0692], ["N", 0.6667, 0.3333, 0.0692], ["N", 0.8333, 0.6667, 0.0692], ["N", 0.8333, 0.1667, 0.0692], ["Ga", 0.0, 0.5, 0.1111], ["Ga", 0.1667, 0.8333, 0.1111], ["Ga", 0.0, 0.0, 0.1111], ["Ga", 0.1667, 0.3333, 0.1111], ["Ga", 0.3333, 0.6667, 0.1111], ["Ga", 0.3333, 0.1667, 0.1111], ["Ga", 0.5, 0.5, 0.1111], ["Ga", 0.6667, 0.8333, 0.1111], ["Ga", 0.5, 0.0, 0.1111], ["Ga", 0.6667, 0.3333, 0.1111], ["Ga", 0.8333, 0.6667, 0.1111], ["Ga", 0.8333, 0.1667, 0.1111], ["N", 0.1667, 0.6667, 0.1248], ["N", 0.3333, 1.0, 0.1248], ["N", 0.1667, 0.1667, 0.1248], ["N", 0.3333, 0.5, 0.1248], ["N", 0.5, 0.8333, 0.1248], ["N", 0.5, 0.3333, 0.1248], ["N", 0.6667, 0.6667, 0.1248], ["N", 0.8333, 1.0, 0.1248], ["N", 0.6667, 0.1667, 0.1248], ["N", 0.8333, 0.5, 0.1248], ["N", 0.0, 0.8333, 0.1248], ["N", 1.0, 0.3333, 0.1248], ["Ga", 0.1667, 0.6667, 0.1666], ["Ga", 0.3333, 1.0, 0.1666], ["Ga", 0.1667, 0.1667, 0.1666], ["Ga", 0.3333, 0.5, 0.1666], ["Ga", 0.5, 0.8333, 0.1666], ["Ga", 0.5, 0.3333, 0.1666], ["Ga", 0.6667, 0.6667, 0.1666], ["Ga", 0.8333, 1.0, 0.1666], ["Ga", 0.6667, 0.1667, 0.1666], ["Ga", 0.8333, 0.5, 0.1666], ["Ga", 0.0, 0.8333, 0.1666], ["Ga", 1.0, 0.3333, 0.1666], ["N", 0.0, 0.5, 0.1803], ["N", 0.1667, 0.8333, 0.1803], ["N", 0.0, 0.0, 0.1803], ["N", 0.1667, 0.3333, 0.1803], ["N", 0.3333, 0.6667, 0.1803], ["N", 0.3333, 0.1667, 0.1803], ["N", 0.5, 0.5, 0.1803], ["N", 0.6667, 0.8333, 0.1803], ["N", 0.5, 0.0, 0.1803], ["N", 0.6667, 0.3333, 0.1803], ["N", 0.8333, 0.6667, 0.1803], ["N", 0.8333, 0.1667, 0.1803], ["Ga", 0.0, 0.5, 0.2222], ["Ga", 0.1667, 0.8333, 0.2222], ["Ga", 0.0, 0.0, 0.2222], ["Ga", 0.1667, 0.3333, 0.2222], ["Ga", 0.3333, 0.6667, 0.2222], ["Ga", 0.3333, 0.1667, 0.2222], ["Ga", 0.5, 0.5, 0.2222], ["Ga", 0.6667, 0.8333, 0.2222], ["Ga", 0.5, 0.0, 0.2222], ["Ga", 0.6667, 0.3333, 0.2222], ["Ga", 0.8333, 0.6667, 0.2222], ["Ga", 0.8333, 0.1667, 0.2222], ["N", 0.1667, 0.6667, 0.2359], ["N", 0.3333, 1.0, 0.2359], ["N", 0.1667, 0.1667, 0.2359], ["N", 0.3333, 0.5, 0.2359], ["N", 0.5, 0.8333, 0.2359], ["N", 0.5, 0.3333, 0.2359], ["N", 0.6667, 0.6667, 0.2359], ["N", 0.8333, 1.0, 0.2359], ["N", 0.6667, 0.1667, 0.2359], ["N", 0.8333, 0.5, 0.2359], ["N", 0.0, 0.8333, 0.2359], ["N", 1.0, 0.3333, 0.2359], ["H", 0.3333, 1.0, 0.2577], ["H", 0.1667, 0.1667, 0.2577], ["H", 0.3333, 0.5, 0.2577], ["H", 0.5, 0.8333, 0.2577], ["H", 0.6667, 0.6667, 0.2577], ["H", 0.6667, 0.1667, 0.2577], ["H", 0.8333, 0.5, 0.2577], ["H", 0.0, 0.8333, 0.2577], ["H", 1.0, 0.3333, 0.2577], ["O", 0.9903, 0.5197, 0.9622], ["Sn", 0.678, 0.6911, 0.936], ["O", 0.9997, 0.03, 0.8565], ["O", 0.2329, 0.1495, 0.6906], ["O", 0.4431, 0.4841, 0.6385], ["O", 0.7256, 0.1362, 0.7677], ["O", 0.8411, 0.6659, 0.82], ["O", 0.7014, 0.3576, 0.962], ["O", 0.4605, 0.3447, 0.794], ["O", 0.4361, 0.2432, 0.7329], ["O", 0.9736, 0.3374, 0.7414], ["O", 0.9147, 0.5018, 0.8546], ["Ta", 0.7588, 0.4763, 0.8336], ["Sn", 0.4204, 0.4576, 0.8223], ["O", 0.3497, 0.2037, 0.9607], ["O", 0.7166, 0.3997, 0.7434], ["O", 0.3809, 0.7786, 0.7861], ["O", 0.5177, 0.5184, 0.9597], ["Sn", 0.8815, 0.3204, 0.8725], ["Sn", 0.0228, 0.8507, 0.665], ["O", 0.383, 0.9702, 0.7395], ["Sn", 0.8392, 0.3578, 0.7653], ["O", 0.6845, 0.281, 0.8578], ["Ta", 0.8237, 0.0304, 0.7751], ["O", 0.9932, 0.6676, 0.9201], ["O", 0.5241, 0.6508, 0.9082], ["Sn", 0.1779, 0.6927, 0.7938], ["Ta", 0.0918, 0.1526, 0.715], ["Sn", 0.6683, 0.1723, 0.6643], ["O", 0.3166, 0.4987, 0.7902], ["O", 0.3868, 0.7986, 0.6921], ["O", 0.8352, 0.1305, 0.8569], ["Sn", 0.0552, 0.9049, 0.7672], ["O", 0.2376, 0.2657, 0.8296], ["O", 0.3331, 0.7039, 0.6386], ["O", 0.6168, 0.8743, 0.7586], ["O", 0.1473, 0.015, 0.7333], ["O", 0.1655, 0.841, 0.9573], ["O", 0.8515, 0.8341, 0.912], ["Ta", 0.5836, 0.4339, 0.7242], ["O", 0.473, 0.0703, 0.8002], ["O", 0.185, 0.3408, 0.6904], ["O", 0.1209, 0.0795, 0.9185], ["O", 0.5886, 0.467, 0.844], ["Sn", 0.4709, 0.6616, 0.7647], ["O", 0.0574, 0.4902, 0.7873], ["O", 0.147, 0.8114, 0.6379], ["O", 0.8493, 0.671, 0.6402], ["O", 0.6547, 0.153, 0.9134], ["O", 0.7631, 0.3837, 0.8012], ["Sn", 0.1608, 0.6627, 0.9394], ["Sn", 0.2019, 0.725, 0.6738], ["O", 0.4295, 0.2304, 0.9002], ["Sn", 0.1634, 0.4279, 0.7591], ["O", 0.3441, 0.0964, 0.848], ["O", 0.164, 0.0081, 0.8002], ["Sn", 0.8233, 0.9657, 0.8818], ["Ta", 0.8239, 0.4915, 0.9356], ["O", 0.952, 0.1696, 0.6892], ["O", 0.9847, 0.4751, 0.639], ["O", 0.4553, 0.4032, 0.6918], ["O", 0.1409, 0.3106, 0.961], ["Ta", 0.3492, 0.0727, 0.7115], ["O", 0.9336, 0.9276, 0.691], ["Sn", 0.5322, 0.1539, 0.8829], ["O", 0.8252, 0.6653, 0.9601], ["Ta", 0.3244, 0.3356, 0.6636], ["O", 0.1494, 0.3388, 0.6389], ["Sn", 0.449, 0.3501, 0.9324], ["Sn", 0.0413, 0.8719, 0.9271], ["O", 0.3223, 0.1975, 0.6389], ["Sn", 0.8411, 0.9999, 0.6637], ["Ta", 0.7479, 0.7756, 0.8188], ["O", 0.7345, 0.9389, 0.8106], ["O", 0.6534, 0.9137, 0.9057], ["O", 0.3129, 0.6645, 0.9605], ["O", 0.5728, 0.6512, 0.803], ["O", 0.9291, 0.049, 0.7425], ["O", 0.1896, 0.7699, 0.8321], ["O", 0.7137, 0.515, 0.6941], ["O", 0.8736, 0.3934, 0.9106], ["O", 0.8457, 0.1397, 0.9622], ["O", 0.5273, 0.0127, 0.6376], ["Sn", 0.3554, 0.1545, 0.8064], ["O", 0.5339, 0.9926, 0.9608], ["O", 0.5062, 0.139, 0.6882], ["Ta", 0.0292, 0.1461, 0.9413], ["O", 0.9991, 0.6723, 0.6839], ["O", 0.982, 0.9796, 0.6375], ["O", 0.3038, 0.5988, 0.7396], ["O", 0.8723, 0.869, 0.7826], ["O", 0.3746, 0.5475, 0.8543], ["O", 0.9023, 0.1298, 0.9118], ["Ta", 0.0312, 0.3569, 0.6689], ["Ta", 0.0465, 0.1962, 0.8376], ["O", 0.6733, 0.0003, 0.6821], ["O", 0.1437, 0.882, 0.8894], ["O", 0.671, 0.8393, 0.6398], ["O", 0.0725, 0.3507, 0.8597], ["O", 0.6693, 0.5036, 0.9181], ["O", 0.3047, 0.3844, 0.9114], ["O", 0.2271, 0.6191, 0.903], ["O", 0.7283, 0.7938, 0.857], ["O", 0.1872, 0.2721, 0.745], ["O", 0.5674, 0.5721, 0.744], ["Sn", 0.5094, 0.8432, 0.6598], ["O", 0.6811, 0.336, 0.6399], ["Ta", 0.2597, 0.9093, 0.86], ["Ta", 0.6824, 0.0314, 0.9366], ["Ta", 0.3495, 0.5507, 0.8935], ["O", 0.8411, 0.3342, 0.6824], ["O", 0.1282, 0.5277, 0.6859], ["O", 0.4261, 0.9436, 0.8768], ["O", 0.0686, 0.7361, 0.7671], ["Sn", 0.8352, 0.5073, 0.6645], ["O", 0.6748, 0.8437, 0.9595], ["Sn", 0.5098, 0.976, 0.7695], ["O", 0.2125, 0.9113, 0.6872], ["O", 0.842, 0.1662, 0.6395], ["O", 0.9712, 0.1736, 0.7988], ["O", 0.9864, 0.9838, 0.9638]]}, "structure_after_r2scan": {"lattice_angstrom": [[9.567, 5.524, 0.0], [-9.567, 5.524, 0.0], [0.0, 0.0, 46.76]], "sites_fractional": [["Ga", 0.9985, 0.4974, 0.6], ["Ga", 0.1655, 0.8301, 0.599], ["Ga", 0.0011, 0.9995, 0.5984], ["Ga", 0.1645, 0.3345, 0.599], ["Ga", 0.3301, 0.6665, 0.5997], ["Ga", 0.3335, 0.1704, 0.6006], ["Ga", 0.4943, 0.4987, 0.601], ["Ga", 0.6674, 0.8315, 0.5992], ["Ga", 0.5013, 0.0012, 0.5986], ["Ga", 0.6674, 0.3348, 0.6], ["Ga", 0.8349, 0.6675, 0.6009], ["Ga", 0.8346, 0.167, 0.5994], ["N", 0.1641, 0.6637, 0.5857], ["N", 0.3332, 0.0016, 0.5871], ["N", 0.1659, 0.1679, 0.586], ["N", 0.3303, 0.5013, 0.5857], ["N", 0.5006, 0.8326, 0.5862], ["N", 0.5016, 0.3355, 0.5866], ["N", 0.6655, 0.664, 0.5873], ["N", 0.8326, 0.9993, 0.5861], ["N", 0.6685, 0.1687, 0.5861], ["N", 0.8336, 0.5011, 0.5865], ["N", 0.9997, 0.8326, 0.5857], ["N", 0.998, 0.332, 0.5855], ["Ga", 0.1662, 0.6658, 0.5443], ["Ga", 0.3331, 0.0006, 0.5448], ["Ga", 0.1669, 0.1671, 0.5444], ["Ga", 0.3331, 0.5004, 0.5445], ["Ga", 0.5, 0.8329, 0.5444], ["Ga", 0.5004, 0.334, 0.5449], ["Ga", 0.6665, 0.6656, 0.5451], ["Ga", 0.8332, 0.0001, 0.5443], ["Ga", 0.6673, 0.1675, 0.5444], ["Ga", 0.8335, 0.5004, 0.5448], ["Ga", 0.9996, 0.8327, 0.5443], ["Ga", 1.0, 0.3335, 0.5442], ["N", 0.0, 0.5, 0.5308], ["N", 0.1667, 0.8333, 0.5308], ["N", 0.0, 0.0, 0.5308], ["N", 0.1667, 0.3333, 0.5308], ["N", 0.3333, 0.6667, 0.5308], ["N", 0.3333, 0.1667, 0.5308], ["N", 0.5, 0.5, 0.5308], ["N", 0.6667, 0.8333, 0.5308], ["N", 0.5, 0.0, 0.5308], ["N", 0.6667, 0.3333, 0.5308], ["N", 0.8333, 0.6667, 0.5308], ["N", 0.8333, 0.1667, 0.5308], ["Ga", 0.0, 0.5, 0.4889], ["Ga", 0.1667, 0.8333, 0.4889], ["Ga", 0.0, 0.0, 0.4889], ["Ga", 0.1667, 0.3333, 0.4889], ["Ga", 0.3333, 0.6667, 0.4889], ["Ga", 0.3333, 0.1667, 0.4889], ["Ga", 0.5, 0.5, 0.4889], ["Ga", 0.6667, 0.8333, 0.4889], ["Ga", 0.5, 0.0, 0.4889], ["Ga", 0.6667, 0.3333, 0.4889], ["Ga", 0.8333, 0.6667, 0.4889], ["Ga", 0.8333, 0.1667, 0.4889], ["N", 0.1667, 0.6667, 0.4753], ["N", 0.3333, 1.0, 0.4753], ["N", 0.1667, 0.1667, 0.4753], ["N", 0.3333, 0.5, 0.4753], ["N", 0.5, 0.8333, 0.4753], ["N", 0.5, 0.3333, 0.4753], ["N", 0.6667, 0.6667, 0.4753], ["N", 0.8333, 1.0, 0.4753], ["N", 0.6667, 0.1667, 0.4753], ["N", 0.8333, 0.5, 0.4753], ["N", 0.0, 0.8333, 0.4753], ["N", 1.0, 0.3333, 0.4753], ["Ga", 0.1667, 0.6667, 0.4334], ["Ga", 0.3333, 1.0, 0.4334], ["Ga", 0.1667, 0.1667, 0.4334], ["Ga", 0.3333, 0.5, 0.4334], ["Ga", 0.5, 0.8333, 0.4334], ["Ga", 0.5, 0.3333, 0.4334], ["Ga", 0.6667, 0.6667, 0.4334], ["Ga", 0.8333, 1.0, 0.4334], ["Ga", 0.6667, 0.1667, 0.4334], ["Ga", 0.8333, 0.5, 0.4334], ["Ga", 0.0, 0.8333, 0.4334], ["Ga", 1.0, 0.3333, 0.4334], ["N", 0.0, 0.5, 0.4197], ["N", 0.1667, 0.8333, 0.4197], ["N", 0.0, 0.0, 0.4197], ["N", 0.1667, 0.3333, 0.4197], ["N", 0.3333, 0.6667, 0.4197], ["N", 0.3333, 0.1667, 0.4197], ["N", 0.5, 0.5, 0.4197], ["N", 0.6667, 0.8333, 0.4197], ["N", 0.5, 0.0, 0.4197], ["N", 0.6667, 0.3333, 0.4197], ["N", 0.8333, 0.6667, 0.4197], ["N", 0.8333, 0.1667, 0.4197], ["Ga", 0.0, 0.5, 0.3779], ["Ga", 0.1667, 0.8333, 0.3779], ["Ga", 0.0, 0.0, 0.3779], ["Ga", 0.1667, 0.3333, 0.3779], ["Ga", 0.3333, 0.6667, 0.3779], ["Ga", 0.3333, 0.1667, 0.3779], ["Ga", 0.5, 0.5, 0.3779], ["Ga", 0.6667, 0.8333, 0.3779], ["Ga", 0.5, 0.0, 0.3779], ["Ga", 0.6667, 0.3333, 0.3779], ["Ga", 0.8333, 0.6667, 0.3779], ["Ga", 0.8333, 0.1667, 0.3779], ["N", 0.1667, 0.6667, 0.3642], ["N", 0.3333, 1.0, 0.3642], ["N", 0.1667, 0.1667, 0.3642], ["N", 0.3333, 0.5, 0.3642], ["N", 0.5, 0.8333, 0.3642], ["N", 0.5, 0.3333, 0.3642], ["N", 0.6667, 0.6667, 0.3642], ["N", 0.8333, 1.0, 0.3642], ["N", 0.6667, 0.1667, 0.3642], ["N", 0.8333, 0.5, 0.3642], ["N", 0.0, 0.8333, 0.3642], ["N", 1.0, 0.3333, 0.3642], ["H", 0.3333, 1.0, 0.3424], ["H", 0.1667, 0.1667, 0.3424], ["H", 0.3333, 0.5, 0.3424], ["H", 0.5, 0.8333, 0.3424], ["H", 0.6667, 0.6667, 0.3424], ["H", 0.6667, 0.1667, 0.3424], ["H", 0.8333, 0.5, 0.3424], ["H", 0.0, 0.8333, 0.3424], ["H", 1.0, 0.3333, 0.3424], ["Ga", 0.9991, 0.5011, 0.0016], ["Ga", 0.1676, 0.8365, 0.9988], ["Ga", 0.9982, 0.9967, 0.0033], ["Ga", 0.1663, 0.3323, 0.0002], ["Ga", 0.332, 0.6667, 0.9992], ["Ga", 0.3383, 0.1728, 0.9989], ["Ga", 0.5013, 0.5006, 0.9997], ["Ga", 0.6667, 0.8339, 0.9996], ["Ga", 0.502, 0.998, 0.9997], ["Ga", 0.6699, 0.3341, 0.0012], ["Ga", 0.8325, 0.6656, 0.0002], ["Ga", 0.8347, 0.1653, 0.0015], ["N", 0.1669, 0.6702, 0.0136], ["N", 0.3356, 0.0022, 0.0121], ["N", 0.1681, 0.1661, 0.014], ["N", 0.3332, 0.4991, 0.0129], ["N", 0.4994, 0.8306, 0.0138], ["N", 0.5043, 0.3368, 0.014], ["N", 0.667, 0.6678, 0.0135], ["N", 0.8317, 0.9977, 0.0151], ["N", 0.6677, 0.1658, 0.0139], ["N", 0.8341, 0.5021, 0.0149], ["N", 0.0008, 0.8304, 0.0139], ["N", 0.0004, 0.3343, 0.0139], ["Ga", 0.1672, 0.6678, 0.0552], ["Ga", 0.3336, 0.0004, 0.0546], ["Ga", 0.1677, 0.1672, 0.0555], ["Ga", 0.3335, 0.5002, 0.055], ["Ga", 0.5, 0.8328, 0.0552], ["Ga", 0.5005, 0.334, 0.0554], ["Ga", 0.6666, 0.667, 0.0552], ["Ga", 0.8323, 0.9992, 0.0562], ["Ga", 0.6665, 0.1664, 0.0555], ["Ga", 0.8334, 0.5005, 0.056], ["Ga", 0.0003, 0.8321, 0.0556], ["Ga", 0.0002, 0.3335, 0.0557], ["N", 0.0, 0.5, 0.0692], ["N", 0.1667, 0.8333, 0.0692], ["N", 0.0, 0.0, 0.0692], ["N", 0.1667, 0.3333, 0.0692], ["N", 0.3333, 0.6667, 0.0692], ["N", 0.3333, 0.1667, 0.0692], ["N", 0.5, 0.5, 0.0692], ["N", 0.6667, 0.8333, 0.0692], ["N", 0.5, 0.0, 0.0692], ["N", 0.6667, 0.3333, 0.0692], ["N", 0.8333, 0.6667, 0.0692], ["N", 0.8333, 0.1667, 0.0692], ["Ga", 0.0, 0.5, 0.1111], ["Ga", 0.1667, 0.8333, 0.1111], ["Ga", 0.0, 0.0, 0.1111], ["Ga", 0.1667, 0.3333, 0.1111], ["Ga", 0.3333, 0.6667, 0.1111], ["Ga", 0.3333, 0.1667, 0.1111], ["Ga", 0.5, 0.5, 0.1111], ["Ga", 0.6667, 0.8333, 0.1111], ["Ga", 0.5, 0.0, 0.1111], ["Ga", 0.6667, 0.3333, 0.1111], ["Ga", 0.8333, 0.6667, 0.1111], ["Ga", 0.8333, 0.1667, 0.1111], ["N", 0.1667, 0.6667, 0.1248], ["N", 0.3333, 1.0, 0.1248], ["N", 0.1667, 0.1667, 0.1248], ["N", 0.3333, 0.5, 0.1248], ["N", 0.5, 0.8333, 0.1248], ["N", 0.5, 0.3333, 0.1248], ["N", 0.6667, 0.6667, 0.1248], ["N", 0.8333, 1.0, 0.1248], ["N", 0.6667, 0.1667, 0.1248], ["N", 0.8333, 0.5, 0.1248], ["N", 0.0, 0.8333, 0.1248], ["N", 1.0, 0.3333, 0.1248], ["Ga", 0.1667, 0.6667, 0.1666], ["Ga", 0.3333, 1.0, 0.1666], ["Ga", 0.1667, 0.1667, 0.1666], ["Ga", 0.3333, 0.5, 0.1666], ["Ga", 0.5, 0.8333, 0.1666], ["Ga", 0.5, 0.3333, 0.1666], ["Ga", 0.6667, 0.6667, 0.1666], ["Ga", 0.8333, 1.0, 0.1666], ["Ga", 0.6667, 0.1667, 0.1666], ["Ga", 0.8333, 0.5, 0.1666], ["Ga", 0.0, 0.8333, 0.1666], ["Ga", 1.0, 0.3333, 0.1666], ["N", 0.0, 0.5, 0.1803], ["N", 0.1667, 0.8333, 0.1803], ["N", 0.0, 0.0, 0.1803], ["N", 0.1667, 0.3333, 0.1803], ["N", 0.3333, 0.6667, 0.1803], ["N", 0.3333, 0.1667, 0.1803], ["N", 0.5, 0.5, 0.1803], ["N", 0.6667, 0.8333, 0.1803], ["N", 0.5, 0.0, 0.1803], ["N", 0.6667, 0.3333, 0.1803], ["N", 0.8333, 0.6667, 0.1803], ["N", 0.8333, 0.1667, 0.1803], ["Ga", 0.0, 0.5, 0.2222], ["Ga", 0.1667, 0.8333, 0.2222], ["Ga", 0.0, 0.0, 0.2222], ["Ga", 0.1667, 0.3333, 0.2222], ["Ga", 0.3333, 0.6667, 0.2222], ["Ga", 0.3333, 0.1667, 0.2222], ["Ga", 0.5, 0.5, 0.2222], ["Ga", 0.6667, 0.8333, 0.2222], ["Ga", 0.5, 0.0, 0.2222], ["Ga", 0.6667, 0.3333, 0.2222], ["Ga", 0.8333, 0.6667, 0.2222], ["Ga", 0.8333, 0.1667, 0.2222], ["N", 0.1667, 0.6667, 0.2359], ["N", 0.3333, 1.0, 0.2359], ["N", 0.1667, 0.1667, 0.2359], ["N", 0.3333, 0.5, 0.2359], ["N", 0.5, 0.8333, 0.2359], ["N", 0.5, 0.3333, 0.2359], ["N", 0.6667, 0.6667, 0.2359], ["N", 0.8333, 1.0, 0.2359], ["N", 0.6667, 0.1667, 0.2359], ["N", 0.8333, 0.5, 0.2359], ["N", 0.0, 0.8333, 0.2359], ["N", 1.0, 0.3333, 0.2359], ["H", 0.3333, 1.0, 0.2577], ["H", 0.1667, 0.1667, 0.2577], ["H", 0.3333, 0.5, 0.2577], ["H", 0.5, 0.8333, 0.2577], ["H", 0.6667, 0.6667, 0.2577], ["H", 0.6667, 0.1667, 0.2577], ["H", 0.8333, 0.5, 0.2577], ["H", 0.0, 0.8333, 0.2577], ["H", 1.0, 0.3333, 0.2577], ["O", 0.9911, 0.5153, 0.9622], ["Sn", 0.6771, 0.683, 0.9363], ["O", 0.9858, 0.0218, 0.8558], ["O", 0.2378, 0.1512, 0.6895], ["O", 0.4464, 0.4877, 0.6385], ["O", 0.7031, 0.1222, 0.7687], ["O", 0.8149, 0.6443, 0.8177], ["O", 0.7061, 0.351, 0.9628], ["O", 0.4481, 0.3309, 0.7962], ["O", 0.4396, 0.2423, 0.7325], ["O", 0.9508, 0.3055, 0.7442], ["O", 0.889, 0.4985, 0.8558], ["Ta", 0.7332, 0.4594, 0.8335], ["Sn", 0.4022, 0.4471, 0.8225], ["O", 0.3549, 0.2005, 0.9608], ["O", 0.7167, 0.4105, 0.7462], ["O", 0.3589, 0.7655, 0.7846], ["O", 0.5154, 0.5141, 0.9597], ["Sn", 0.8683, 0.3172, 0.8711], ["Sn", 0.0234, 0.8457, 0.6647], ["O", 0.3841, 0.9658, 0.7375], ["Sn", 0.8258, 0.3474, 0.7667], ["O", 0.667, 0.2673, 0.8586], ["Ta", 0.8045, 0.0164, 0.7751], ["O", 0.9885, 0.6591, 0.9203], ["O", 0.5272, 0.6432, 0.9076], ["Sn", 0.1571, 0.6981, 0.7912], ["Ta", 0.0956, 0.1497, 0.7141], ["Sn", 0.6705, 0.168, 0.6639], ["O", 0.2979, 0.4841, 0.7899], ["O", 0.3854, 0.7886, 0.6922], ["O", 0.8256, 0.1241, 0.8579], ["Sn", 0.0278, 0.9107, 0.7633], ["O", 0.22, 0.259, 0.8299], ["O", 0.3329, 0.7007, 0.6387], ["O", 0.6002, 0.8635, 0.7591], ["O", 0.1554, 0.018, 0.7319], ["O", 0.1625, 0.8365, 0.9576], ["O", 0.8477, 0.8245, 0.9118], ["Ta", 0.5812, 0.4332, 0.7244], ["O", 0.4177, 0.0338, 0.7998], ["O", 0.1845, 0.3371, 0.6904], ["O", 0.1213, 0.0724, 0.919], ["O", 0.5688, 0.4589, 0.8454], ["Sn", 0.4521, 0.65, 0.7643], ["O", 0.0399, 0.4946, 0.784], ["O", 0.1462, 0.8067, 0.6376], ["O", 0.8495, 0.6679, 0.6405], ["O", 0.6507, 0.1463, 0.9151], ["O", 0.7479, 0.3575, 0.8036], ["Sn", 0.1597, 0.6604, 0.9395], ["Sn", 0.202, 0.7195, 0.6732], ["O", 0.4208, 0.2202, 0.9003], ["Sn", 0.1462, 0.417, 0.7591], ["O", 0.3017, 0.0746, 0.8472], ["O", 0.1245, 0.0158, 0.7974], ["Sn", 0.8133, 0.9547, 0.8815], ["Ta", 0.8225, 0.4815, 0.9355], ["O", 0.9513, 0.1634, 0.6896], ["O", 0.9865, 0.4732, 0.6392], ["O", 0.4554, 0.4067, 0.6918], ["O", 0.1403, 0.304, 0.9612], ["Ta", 0.3506, 0.0705, 0.7104], ["O", 0.9327, 0.9205, 0.6911], ["Sn", 0.5248, 0.1402, 0.8853], ["O", 0.8234, 0.659, 0.9602], ["Ta", 0.3267, 0.3368, 0.663], ["O", 0.151, 0.3369, 0.6387], ["Sn", 0.4442, 0.3453, 0.932], ["Sn", 0.0379, 0.8645, 0.927], ["O", 0.3277, 0.2001, 0.6386], ["Sn", 0.8412, 0.9945, 0.6637], ["Ta", 0.7288, 0.7596, 0.8179], ["O", 0.7223, 0.932, 0.8106], ["O", 0.6449, 0.9059, 0.9055], ["O", 0.3112, 0.6616, 0.9607], ["O", 0.5497, 0.6417, 0.8034], ["O", 0.9332, 0.0263, 0.7451], ["O", 0.1649, 0.7575, 0.8309], ["O", 0.7151, 0.5092, 0.6947], ["O", 0.8749, 0.3844, 0.9105], ["O", 0.8456, 0.1348, 0.9625], ["O", 0.5299, 0.0075, 0.6378], ["Sn", 0.3196, 0.1399, 0.8063], ["O", 0.535, 0.9874, 0.9617], ["O", 0.5097, 0.1379, 0.6875], ["Ta", 0.0285, 0.1403, 0.9411], ["O", 0.9999, 0.6682, 0.684], ["O", 0.9849, 0.9785, 0.6379], ["O", 0.2872, 0.5835, 0.7387], ["O", 0.8406, 0.8466, 0.7819], ["O", 0.3623, 0.5412, 0.8547], ["O", 0.8939, 0.1128, 0.9125], ["Ta", 0.0315, 0.3524, 0.6689], ["Ta", 0.0265, 0.1863, 0.8366], ["O", 0.6739, 0.9949, 0.6824], ["O", 0.1474, 0.872, 0.8912], ["O", 0.6721, 0.8352, 0.6399], ["O", 0.0537, 0.3493, 0.8557], ["O", 0.6647, 0.4912, 0.9189], ["O", 0.2998, 0.3808, 0.9116], ["O", 0.2304, 0.6212, 0.9034], ["O", 0.7188, 0.7852, 0.8564], ["O", 0.1798, 0.2665, 0.7448], ["O", 0.557, 0.5675, 0.7441], ["Sn", 0.5099, 0.8375, 0.66], ["O", 0.6837, 0.333, 0.6399], ["Ta", 0.2484, 0.8967, 0.8591], ["Ta", 0.682, 0.0221, 0.9374], ["Ta", 0.3499, 0.5496, 0.8939], ["O", 0.842, 0.3297, 0.6825], ["O", 0.1238, 0.5218, 0.6865], ["O", 0.4246, 0.9408, 0.8733], ["O", 0.0547, 0.7485, 0.7648], ["Sn", 0.8356, 0.5032, 0.6646], ["O", 0.6745, 0.8376, 0.9596], ["Sn", 0.4919, 0.9655, 0.7703], ["O", 0.2149, 0.9081, 0.6865], ["O", 0.8439, 0.1629, 0.6398], ["O", 0.9507, 0.1661, 0.7983], ["O", 0.9853, 0.9794, 0.9638]]}, "definitions": "The barrier for holes is the channel's valence edge less the insulator's, and that for electrons is the insulator's conduction edge less the channel's. By our own rule, the glass's valence edge passes over one filled level for every 20 anions, which in oxides usually puts it 0.2 to 0.7 eV under the highest, and with nitrogen can put it further. Its conduction edge passes over up to as many empty levels that are spread over fewer than ten atoms.", "run_times": ["r²SCAN and HSE06 on the channel's crystal (4 atoms): 11 s on 16 vCPUs (Intel Xeon).", "melt, quench and vibrations of the glass with PET-MAD, 6 runs (112 atoms): 1,865 to 2,452 s each on 4 vCPUs (AMD EPYC).", "r²SCAN relaxation of the glass in the DFT code, 6 runs (112 atoms): 153 to 952 s each on 16 vCPUs (AMD EPYC, Intel Xeon).", "levels of the glass in the DFT code, once with HSE06 and twice with dielectric-dependent PBE0, 6 runs (112 atoms): 381 to 1,181 s each on 16 vCPUs (AMD EPYC, Intel Xeon).", "melt and quench of the insulator on the channel with PET-MAD, 10 runs (289 atoms): 786 to 1,802 s each on 16 vCPUs (AMD EPYC, Intel Xeon).", "r²SCAN relaxation of the stack in the DFT code, 10 runs (379 atoms): 416 to 886 s each on 16 vCPUs (AMD EPYC, Intel Xeon)."]}